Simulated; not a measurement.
{"formula": "SmS", "space_group": "Fm-3m", "property": "relaxed structure and ground state", "method": {"name": "r²SCANh", "program": "dft", "in_general": "The crystal is relaxed with density functional theory in a plane-wave PAW code, using r²SCANh, a hybrid of r²SCAN with a tenth of exact exchange, with spin. DFT starts from a learned potential's guess (PET-MAD or PET-OMat) where that lies near the starting structure, and from the starting structure too where the guess goes far. A few collinear magnetic orders are tried wherever a moment survives, and the relaxation keeps the starting symmetry unless such an order lowers it. All this is at 0 K, for perfectly ordered crystals, without zero-point energy, spin–orbit coupling, a Hubbard U or long-range dispersion forces. Here r²SCAN relaxes each crystal first and searches its magnetic orders. r²SCANh then relaxes it again on a coarser k-mesh, and its energy is corrected to the usual mesh by the change that r²SCAN shows between the two. That leaves an error of about 2 meV per atom in an insulator, and up to 20 in a metal. Where both functionals give a crystal no moments and a gap of over 0.15 eV, and r²SCAN shows that the coarser mesh displaces its structure, that is corrected in the same way.", "caveats": ["Sm's 4f electrons are in the valence, without spin–orbit coupling or multiplets, so its moment is a spin moment alone. The real Sm²⁺ ion has no moment in its ground state, since its orbital moment cancels its spin. So the magnetic order here isn't real, though in our tests with r²SCAN+U it moved the gap by 0.5 eV.", "Its ground states have the 4f electrons of Sm in the valence, without multiplets, so a moment is a spin moment alone. The real Sm²⁺ ion has no moment in its ground state, since its orbital moment cancels its spin. So the magnetic order here isn't real, though in our tests with r²SCAN+U it moved the gap by 0.5 eV."]}, "notes": ["Sm's 4f electrons are in the valence, without spin–orbit coupling or multiplets, so its moment is a spin moment alone. The real Sm²⁺ ion has no moment in its ground state, since its orbital moment cancels its spin. So the magnetic order here isn't real, though in our tests with r²SCAN+U it moved the gap by 0.5 eV.", "r²SCANh began from r²SCAN's result, and ran on a coarser k-mesh. Its energy is corrected to the usual mesh by the change that r²SCAN shows between the two, which in a metal leaves it uncertain by 5 to 20 meV per atom."], "caution": "Some of these results are doubtful; see the notes after them.", "structure": {"cell": {"a": 5.914}, "sites": [["Sm", "4a", 0, 0, 0], ["S", "4b", 0.5, 0.5, 0.5]], "relaxed_in": "r²SCANh", "starting_structure": "a measured one from the Crystallography Open Database", "before_relaxation": {"space_group": "Fm-3m", "cell": {"a": 5.97}, "sites": [["Sm", "4a", 0, 0, 0], ["S", "4b", 0.5, 0.5, 0.5]]}}, "values": {"volume_Å3_per_atom": 25.86, "density_g_per_cm3": 5.86, "magnetic_order": "ferromagnetic", "net_spin_moment_μB_per_formula_unit": 5.99, "largest_atomic_spin_moment_μB": 5.8}, "measured": ["Measured at an unlisted temperature: a = 5.970 Å (Wyckoff, Crystal Structures, volume 1, 1963; COD 9008719). The relaxed volume is 2.8% smaller."], "notes_on_the_results": {"notes": ["Relaxed SmS: space group Fm-3m, 2 atoms in the primitive cell, 25.86 Å³ per atom, 5.86 g/cm³", "Neighbours: Sm has 6 S at 2.96 Å [SmS₆ octahedron]. S has 6 Sm at 2.96 Å.", "DFT ends in this structure both from the starting structure and from a learned potential's guess.", "Elemental Sm couldn't be calculated in r²SCANh, so there is no formation energy.", "Magnetism: ferromagnetic, with a net moment of 5.99 μB per formula unit (μ₀M = 1.351 T). The pairs that S bridges at over 140° are Sm–S–Sm at 5.91 Å (180°). The moments within atomic spheres, whose radii are about 0.4 of each atom's shortest bond and so grow with it, are Sm 5.80, S −0.06 μB. r²SCAN searched the magnetic orders from 13 collinear starts, and its best with opposed spins was then relaxed in r²SCANh too. In r²SCANh that lies 29 meV per Sm above parallel spins, give or take 40 on these k-meshes, which is too little to rank them. In r²SCAN itself, the best order with opposed spins lies 37 meV per Sm above parallel spins.", "r²SCAN had relaxed the crystal to 24.93 Å³ per atom.", "Band gap (r²SCANh): not settled. The run ends with no gap, but an unscreened hybrid keeps a slight overlap of bands that its start had, so a gap of a few tenths of an eV isn't ruled out."]}, "run_times": {"this_calculation": ["The learned potential PET-OMat, first guess at the structure, which DFT may not use (2 atoms): 8 s on 4 vCPUs (AMD EPYC).", "r²SCAN single point, 20 runs (spin-polarised): from 3 s (2 atoms, 6×6×6 k-mesh) to 96 s (8 atoms, 432 k-points, light settings) on 4 vCPUs (Intel Xeon), summing to 7.6 min.", "r²SCAN single point (4 atoms, 2,048 k-points, spin-polarised): 55 s on 16 vCPUs (Intel Xeon).", "r²SCAN relaxation, 3 runs (2 atoms, spin-polarised): from 16 s (9×9×9 k-mesh, 4 steps) to 1.7 min (13×13×13 k-mesh, 7 steps) on 4 vCPUs (Intel Xeon), summing to 3.2 min.", "r²SCAN relaxation (4 atoms, 2,048 k-points, spin-polarised, 4 steps): 76 s on 16 vCPUs (Intel Xeon).", "r²SCAN+U single point, 12 runs (spin-polarised): from 3 s (2 atoms, 5×5×5 k-mesh, light settings) to 94 s (4 atoms, 2,048 k-points) on 4 vCPUs (Intel Xeon), summing to 6.5 min.", "r²SCAN+U single point (8 atoms, 1,024 k-points, spin-polarised): 77 s on 16 vCPUs (Intel Xeon).", "r²SCAN+U search for the lowest filling of the orbitals, 2 runs (2 atoms, 4×4×4 k-mesh, spin-polarised, light settings): 6 to 10 s each on 4 vCPUs (Intel Xeon).", "r²SCANh single point, 4 runs (spin-polarised): from 59 s (2 atoms, 10×10×10 k-mesh) to 8.6 min (4 atoms, 500 k-points) on 16 vCPUs (Intel Xeon), summing to 15 min.", "PBEsol+U single point, 4 runs (spin-polarised): from 3 s (2 atoms, 4×4×4 k-mesh) to 13 s (4 atoms, 36 k-points) on 4 vCPUs (Intel Xeon), summing to 31 s.", "PBEsol+U search for the lowest filling of the orbitals, 2 runs (spin-polarised, light settings): 12 s (2 atoms, 4×4×4 k-mesh) and 55 s (4 atoms, 36 k-points) on 4 vCPUs (Intel Xeon).", "r²SCANh relaxation, 2 runs (spin-polarised, 4 steps): 7.8 min (2 atoms, 10×10×10 k-mesh) and 9.3 min (4 atoms, 500 k-points) on 16 vCPUs (Intel Xeon).", "Together these used 11 vCPU-hours."]}}